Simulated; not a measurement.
{"formula": "Ba2TiIrO6", "space_group": "Fm-3m", "property": "band gap", "method": {"name": "HSE06, without phonons or spin–orbit coupling", "program": "dft", "known_error": "In our tests HSE06 and r²SCAN disagreed on which magnets are half-metals, as on Co₂MnSi and Co₂FeSi, and we have no test of one spin's gap against measurement."}, "notes": ["HSE06 exaggerates a metal's splitting of the spins, and can make a half-metal of one that really has no such gap, or no moments.", "The calculation keeps the crystal's symmetry, so it could miss a gap that needs orbitals or charges to order, or atoms to pair.", "Spin–orbit coupling, which is left out, can open a gap in a partly filled 4d or 5d shell.", "An atomic sphere holds only a third to three quarters of a 4d or 5d ion's spin.", "The remaining notes are on the crystal's structure and ground state.", "Without a U, r²SCAN can turn an insulating oxide or halide with moments into a metal.", "The magnetic orders were compared without spin–orbit coupling, which is strong on Ir, and can change which is lowest.", "r²SCAN can give a metal moments that are too large, or that the real one lacks, and can choose the wrong order."], "caution": "Some of these results are doubtful; see the notes after them.", "values": {"band_gap_eV": 0.0, "gap_of_one_spin_eV": 2.97, "sizes_of_the_largest_moments_within_atomic_spheres_μB": {"Ir": 0.46}}, "structure": {"cell": {"a": 8.003}, "sites": [["Ba", "8c", 0.25, 0.25, 0.25], ["Ti", "4a", 0, 0, 0], ["Ir", "4b", 0.5, 0.5, 0.5], ["O", "24e", 0.2475, 0, 0]], "relaxed_in": "r²SCAN", "starting_structure": "a calculated one from the Alexandria database"}, "ground_state": {"method": "r²SCAN", "program": "dft", "energy_above_hull_meV_per_atom": 10, "band_gap_eV": 0.0, "band_gap_with_spin_orbit_eV": 0.0, "magnetic_order": "ferromagnetic"}, "notes_on_the_results": {"notes": ["It is a half-metal in HSE06: the majority spin has a gap of 2.97 eV, with the Fermi level about 0.6 eV above the gap's lower edge.", "HSE06's state is the lower of two that were found with the d or f orbitals filled differently, by 12 meV per atom.", "In r²SCAN it is a half-metal too.", "The remaining notes are on the crystal's structure and ground state.", "The Ir ions lie on a symmetry axis and, by a rough count from the net moment, may have their d level partly filled. Uniform strains that split it led to no clearly lower state, but no run started from a Jahn–Teller distortion that alternates from ion to ion. So r²SCAN could have missed a gap that needs such a distortion, or an order of the orbitals or charges.", "Spin–orbit coupling takes the ground state's largest spin moment from 0.44 to 0.13 μB."]}, "run_times": {"this_property": ["HSE06 single point with band energies, 2 runs (10 atoms, 5×5×5 k-mesh, bands at 4 k-points, spin-polarised): 1.8 to 2.5 min each on 16 vCPUs (AMD EPYC).", "PBEsol+U single point, 4 runs (10 atoms, 3×3×3 k-mesh, spin-polarised): 4 to 25 s each on 4 vCPUs (AMD EPYC), summing to 55 s.", "PBEsol+U search for the lowest filling of the orbitals (10 atoms, 3×3×3 k-mesh, spin-polarised, light settings): 16 s on 4 vCPUs (AMD EPYC).", "Together these used 74 vCPU-minutes."]}}